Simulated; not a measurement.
{"formula": "TbCrTeO6", "space_group": "P-31c", "property": "relaxed structure and formation energy", "method": {"name": "r²SCAN+U (U = 1 eV on Cr)", "program": "our DFT code", "known_error": "On oxides and halides with a U in our tests, it missed measured formation enthalpies by 0.03 eV per atom and volumes by 1% on average. Its competing phases and elements may have used any of our builds. Put on one zero, their energies agreed within 0.13 meV per atom in nine of ten, but about one magnetic run in fifty ended in another state."}, "notes": ["A learned potential took the relaxation's first steps, and DFT finished it. No distortion of lower symmetry was looked for, except any that an order of spins or orbitals brings, so the crystal may be unstable against one.", "The values with spin–orbit coupling rest on a further run, with no atom moved and the spins started along c. All the others leave it out. In our tests on six compounds, our DFT code and VASP differed by 0.01 eV per atom on average in the coupling's effect on the formation energy.", "The hull is built from a list of measured and predicted phases of these elements, in the same method. Most of those were relaxed by a learned potential and then loosely by DFT, which in a few left the potential's cell as it was.", "The energies of the metals with a U, and of O₂, F₂ and Cl₂, each have a shift that is fitted to measured formation enthalpies.", "The relaxed crystal is itself among the listed phases, one from the Materials Project.", "Tb is calculated as trivalent, with its 4f electrons held in the core, so their moment and levels are left out. Its PAW file is pslibrary's, regenerated with an added f projector that was set by agreement with VASP.", "Holding 4f in the core leaves false steps in formation energy from one lanthanide to the next. In our tests against measurement, and relative to La₂O₃, the sesquioxides in plain r²SCAN are bound too weakly by 0.4 eV for each Pr, 0.25 for Nd and 0.1 for Sm, and too strongly by up to 0.1 for Tb to Er and 0.2 for Tm. Gd's and Lu's, with 4f in the valence, are 0.15 and 0.2 too weak on that scale. The steps are smaller in alloys. The energy above the hull mostly cancels these steps. A frozen 4f shell overstates the lanthanides' contraction. In our r²SCAN tests against measured cells, insulators' volumes were typically 2% too large with Pr or Nd and 1 to 2% too small with Dy to Tm, against 0.5% too large with Y, La or Lu. Tb's filled 4f level can really lie above the anions' bands, and narrow the gap greatly. Tb₂O₃'s measured optical gap is 3.8 eV (quoted by Gillen et al., arXiv:1208.0503), while in our test HSE06 gave 5.1 with Tb's 4f shell frozen.", "Its gap is called direct or indirect in the zone of the magnetic cell, which is twice as large as the crystal's primitive cell and folds its bands.", "In our tests on oxides, the gap in r²SCAN with a U missed measured ones by 0.5 eV on average, and was about as often too wide as too narrow.", "Its values with spin–orbit coupling are our DFT code's without it, plus the changes that VASP finds in r²SCAN+U, since our DFT code can't add it with our PAW files that hold 4f electrons in the core.", "r²SCAN+U can choose the wrong magnetic order, or give one to a crystal that really has none."], "caution": "Some of these results are doubtful; see the notes after them.", "structure": {"cell": {"a": 5.125, "c": 9.782}, "sites": [["Tb", "2b", 0, 0, 0], ["Cr", "2c", "1/3", "2/3", 0.25], ["Te", "2d", "2/3", "1/3", 0.25], ["O", "12i", 0.009, 0.3665, 0.6407]], "relaxed_in": "r²SCAN+U (U = 1 eV on Cr)", "before_relaxation": {"source": "a calculated one from the Materials Project", "space_group": "P-31c", "cell": {"a": 5.197, "c": 9.849}, "sites": [["Tb", "2b", 0, 0, 0], ["Cr", "2c", "1/3", "2/3", 0.25], ["Te", "2d", "2/3", "1/3", 0.25], ["O", "12i", 0.01, 0.3661, 0.6398]]}}, "values": {"formation_energy_eV_per_atom": -2.414, "energy_above_hull_meV_per_atom": 0, "band_gap_eV": 3.2, "gap_is_direct": false, "least_direct_gap_eV": 3.35, "density_g_per_cm3": 6.48, "volume_Å3_per_atom": 12.36, "magnetic_order_without_4f_moments": "antiferromagnetic", "kind_of_order_is_decided_in_this_method": true, "net_moment_without_4f_moments_μB_per_formula_unit": 0.0, "formation_energy_with_spin_orbit_eV_per_atom": -2.404, "band_gap_with_spin_orbit_eV": 3.2, "dimensions_of_bonding": 3, "is_polar": false, "nearest_neighbours_Å": {"Te–O": 1.93, "Cr–O": 1.99, "Tb–O": 2.31}, "neighbours": {"Tb": "6 O at 2.31 Å [TbO₆ octahedron]", "Cr": "6 O at 1.99 Å [CrO₆ octahedron, angles 80 to 94°]", "Te": "6 O at 1.93 Å [TeO₆ octahedron, angles 83 to 93°]", "O": "1 Te at 1.93 Å, 1 Cr at 1.99 Å (Te–O–Cr 98°) and 1 Tb at 2.31 Å"}, "shortest_distances_of_other_pairs_Å": {"Tb–Cr": 3.84}, "lowest_mixture_of_other_formulas": [{"formula": "Cr2TeO6", "space_group": "P4_2/mnm", "share_of_atoms": 0.5, "formation_energy_eV_per_atom": -1.906}, {"formula": "Tb2TeO6", "space_group": "P2_12_12_1", "share_of_atoms": 0.5, "formation_energy_eV_per_atom": -2.9, "structure_is_by_analogy": true}], "energy_above_that_mixture_meV_per_atom": -12}, "notes_on_the_results": {"notes": ["Through its 6 O, Tb shares corners with 6 Cr and 6 Te. Through its 6 O, Cr shares edges with 3 Te, and corners with 6 Tb. Through its 6 O, Te shares edges with 3 Cr, and corners with 6 Tb.", "The formation energy is relative to hcp Tb (taken without spin, though weak 5d moments would lower that metal by about 20 meV per atom in r²SCAN with 4f frozen), Cr's fitted energy, trigonal Te and O₂'s fitted energy.", "Learned potentials relaxed some other structures of this formula and put them higher, and DFT didn't calculate them, so one may still be lower.", "Occupations of the d shells' natural orbitals, out of 1 for each spin, with U = 1 eV on Cr: Cr, majority 0.98 × 3, 0.30 × 2 and minority 0.24 × 2, 0.09 × 2, 0.08.", "In VASP's r²SCAN+U, the gap with spin–orbit coupling is 3.13 eV, against 3.13 eV without it."]}, "run_times": {"relaxation_and_ground_state": ["The learned potential PET-OMat, first guess at the structure, which DFT may not use (18 atoms): 7 s on 4 vCPUs (AMD EPYC).", "Our DFT code, r²SCAN+U single point, 6 runs (18 atoms): from 9 s (48 k-points, light settings) to 16 s (96 k-points, spin-polarised, light settings) on 4 vCPUs (AMD EPYC), summing to 75 s.", "Our DFT code, r²SCAN+U single point, 6 runs (spin-polarised): from 7 s (18 atoms, 256 k-points) to 47 s (36 atoms, 128 k-points) on 16 vCPUs (AMD EPYC), summing to 1.8 min.", "Our DFT code, r²SCAN+U relaxation (18 atoms, 48 k-points, spin-polarised, 5 steps): 8 s on 16 vCPUs (AMD EPYC).", "Our DFT code, r²SCAN+U single point with band energies, 3 runs (36 atoms, 128 k-points, spin-polarised): from 54 s (bands at 15 k-points) to 73 s (bands at 46 k-points) on 16 vCPUs (AMD EPYC), summing to 3.0 min."]}}